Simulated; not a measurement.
{"formula": "Mg4IrCu", "space_group": "I422", "property": "electron–phonon coupling and superconductivity", "method": {"name": "Harmonic phonons and their coupling to the electrons by linear response in PBEsol, with spin–orbit coupling, and then the isotropic Eliashberg equations, with an assumed μ* of 0.13, the conventional value (arXiv:cond-mat/9604124), which we take at the phonons' root mean square energy", "program": "dft", "known_error": "In our tests on 11 heavy superconductors it gave 0.4 to 3.4 times the measured transition temperatures, and typically 0.8 times."}, "notes": ["The mesh of phonons stands for a supercell 16 Å wide. The electrons' smearing of 0.4 eV, with which the phonons were calculated, can hide a weak charge-density wave. For the sums over the Fermi surface, the phonons and their coupling were interpolated onto a much denser mesh.", "A transition temperature of zero means that none was found down to 0.1 K.", "It's in PBEsol since we don't run r²SCAN's linear response with spin–orbit coupling."], "caution": "Some of these results are doubtful; see the notes after them.", "values": {"electron_phonon_coupling_lambda": 0.12, "lambda_by_the_element_that_moves": {"Mg": 0.06, "Ir": 0.03, "Cu": 0.02}, "three_lowest_branches_share_of_lambda_percent": 38, "most_strongly_coupled_share_of_the_zone_that_gives_half_of_lambda_percent": 25, "superconducting_temperature_K": 0.0, "superconducting_temperature_at_other_mu_star_K": {"0.10": 0, "0.16": 0}, "superconducting_temperature_anisotropic_K": 0.0, "sommerfeld_coefficient_with_phonon_enhancement_mJ_per_K2_per_mol_of_formula_units": 3.1, "states_of_both_spins_at_fermi_level_per_eV_per_atom": 0.2, "plasma_energy_eV": 2.5, "root_mean_square_fermi_speed_1e6_m_per_s": 0.46, "coupling_weighted_logarithmic_mean_phonon_energy_meV": 15, "coupling_weighted_root_mean_square_phonon_energy_meV": 21, "lambda_times_mean_square_phonon_energy_meV2": 52, "phonon_energy_below_which_half_of_lambda_lies_meV": 17, "highest_phonon_energy_meV": 41}, "structure": {"cell": {"a": 6.331, "c": 5.376}, "sites": [["Mg", "8j", 0.1774, 0.6774, 0.25], ["Ir", "2a", 0, 0, 0], ["Cu", "2b", 0, 0, 0.5]], "relaxed_in": "r²SCAN", "starting_structure": "a guess, made by putting other elements into another crystal's structure, and relaxing or resizing it with learned potentials"}, "ground_state": {"method": "r²SCAN", "program": "dft", "energy_above_hull_meV_per_atom": 0, "magnetic_order": "none"}, "notes_on_the_results": {"notes": ["The values aren't for the structure given, but for the one to which it relaxes again in PBEsol without spin–orbit coupling, where its volume is 0.5% smaller.", "With an eighth of the points on the mesh for the Fermi surface, λ comes out 1% lower. The full mesh's density of states is within 3% of the converged one. The phonons' own mesh wasn't refined. The phonons were calculated directly at none of the wavevectors that would double the primitive cell, so an instability there could be missed."]}, "run_times": {"this_property": ["PBEsol single point, 2 runs (6 atoms): 4 s (5×5×5 k-mesh) and 12 s (768 k-points) on 4 vCPUs.", "PBEsol relaxation (6 atoms, 7×7×7 k-mesh, 6 steps): 14 s on 4 vCPUs (Intel Xeon).", "PBEsol+SOC DFPT electron–phonon coupling with its ground state, Boltzmann resistivity and Eliashberg equations (6 atoms, 6×6×6 k-mesh, 3×3×3 q-mesh, 16×16×16 fine k- and q-mesh): 12 min on 60 vCPUs (Intel Xeon).", "Together these used 12 vCPU-hours."]}}